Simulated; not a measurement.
{"formula": "PuHI2", "space_group": "R3m", "property": "altermagnetism and spin splitting", "method": {"name": "r²SCAN+rVV10", "program": "dft", "known_error": "Its classing of a given order agreed with a second analysis for all 137 antiferromagnets in our tests, so it is as sure as the calculated order and structure."}, "notes": ["These values belong to the calculated collinear order, which may well not be the real one, and another order would have others.", "The values leave out spin–orbit coupling.", "The remaining notes are on the crystal's structure and ground state.", "A partly filled 5f shell has several states in r²SCAN, and a calculation can end in one that is up to 0.1 eV per atom above the lowest, with another gap and another ranking of the magnetic orders.", "The moments on plutonium are the spins alone, without the orbital moment, which opposes the spin and is usually as large or larger. The real moments on plutonium, and their order, may be quite different, or they may vanish. With five 5f electrons plutonium's real moment is about 1 μB at most, and with six it is zero, so a larger spin here doesn't mean a larger real moment.", "r²SCAN puts the filled 5f levels of plutonium too high and the empty ones too low, so the real gap may be much wider than r²SCAN's, as it was by 1.5 to 2 eV in our tests of three dioxides.", "With spin–orbit coupling a gap in r²SCAN+rVV10 is usually too narrow, so it needn't be nearer the real one than the gap without.", "r²SCAN+rVV10 can choose the wrong magnetic order, or give one to a crystal that really has none."], "caution": "The crystal's structure or ground state is in some doubt; see the notes after the results.", "structure": {"cell": {"a": 4.068, "c": 23.235}, "sites": [["Pu", "3a", 0, 0, 0], ["H", "3a", 0, 0, 0.3333], ["I", "3a", 0, 0, 0.5741], ["I", "3a", 0, 0, 0.7591]], "relaxed_in": "r²SCAN+rVV10", "starting_structure": "a calculated one from the Alexandria database"}, "values": {"is_altermagnet": false, "largest_spin_moment_within_a_sphere_μB": 4.42}, "ground_state": {"method": "r²SCAN+rVV10", "program": "dft", "energy_above_hull_meV_per_atom": 0, "magnetic_order": "antiferromagnetic"}, "notes_on_the_results": {"notes": ["In the calculated order, spins are opposed in 2/3 of the Pu–Pu pairs at 4.07 Å. The real crystal's pattern can be another.", "It isn't an altermagnet, since a translation takes one spin's atoms to the other's, which makes the two spins' bands the same at every k-point. None of the orders that were searched is one.", "The remaining notes are on the crystal's structure and ground state.", "In its magnetic order, a distortion shifts atoms by up to 0.01 Å, which is averaged out in the structure that is given."]}}